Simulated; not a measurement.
{"material": "amorphous Al₀.₅P₀.₅O₁.₄₅N₀.₃₆ on InGaAs₂", "family": "amorphous insulators on silicon, germanium and other cubic channels", "design": {"channel": "InGaAs2", "host": "P", "guest": "Al", "share": 0.5, "nitrogen": 0.2}, "what": "one periodic stack of amorphous Al₀.₅P₀.₅O₁.₄₅N₀.₃₆ and InGaAs₂(001), with two interfaces", "formula": "Al30Ga24In24As40N24O96P30", "method": "A stack is periodic, with two abrupt interfaces on InGaAs₂(001), and has no native oxide, interlayer, hydrogen or fixed charge. Both of the channel's faces end in Ga and In. The insulator has just enough extra anions to take the electrons of the faces' cut bonds. The channel is an unstrained, ordered cell of eight atoms, and not a random alloy. The insulator was melted and quenched between the faces by the learned potential PET-MAD, with every mass set to 25 u, under restraints that keep the channel whole, its back bonds free of anions, the anions apart and the film unpolarised. Then r²SCAN relaxed it for up to about eight steps at one k-point, with the channel's inner planes held, and lined up the two sides by the potentials at their atoms. The insulator's edges are medians over 6 cells of the glass alone, which PET-MAD quenched and r²SCAN relaxed. They are from PBE0 with 1/ε∞ of exact exchange, in one snapshot of PET-MAD's zero-point and 300 K vibrations. The channel's edges are HSE06's at r²SCAN's lattice, with the valence edge raised as spin–orbit coupling raises r²SCAN's. The code is our DFT code, but for the channel's lattice and spin–orbit shift and the glass's ε∞, which are VASP's.", "check_against_measurements": {"summary": "This method failed its check, against internal photoemission from one group on 12 channels and photoemission from seven groups on silicon. Between channels, a change in the insulator's conduction edge over the channel's valence edge was 0.68 eV off (root mean square), where 0.5 was allowed and predicting no change gives 0.70. A change of insulator was 0.69 eV off for electrons, against 0.64, and 0.87 for holes, against 0.92. Without silica, both were about twice as far off as predicting no change. Against internal photoemission, the conduction edges of insulators other than silica lay 0.5 eV too low on silicon, on average, and 0.5 eV too high on germanium. Barriers for holes were 0.7 eV too high on average, and Al₂O₃'s and HfO₂'s on silicon 0.9 to 2.3 eV too high. Nine of the alloy channels weren't compared, SiGe among them. The channel's gap, which the barrier for electrons subtracts, is unchecked, as are the density, the permittivity and the bonds.", "properties": {}}, "caveats": ["The potential feels no long-range field, and it sets where the ions near the interface end up, and so the interface's dipole. Melting eight pairs again in r²SCAN moved their mean barriers by up to 0.7 eV, and the standard errors leave that out.", "A stack has a gap if r²SCAN gives it over 0.3 eV at its one k-point. The others are averaged in, and the mean is unsound if they are the majority.", "By our own rule, a cell is partly crystallised if its cations' strongest Bragg peak is over half a perfect crystal's. Glassy ones have 0.15 to 0.4 of it, and some lie between.", "The hybrid's gaps of these glasses can miss those of real films by about 2 eV either way. Silica's is 9.9 eV against a measured 8.9 (Afanas'ev and Stesmans, 2000)."], "against_photoemission": "This very pair wasn't compared. In the check's Al₂O₃ on InGaAs₂, the insulator's conduction edge over the channel's valence edge is 0.27 eV below one group's measured value, and the barrier for holes is 1.33 eV above what follows from that group's gap of the insulator. Nitrogen moves the valence edge, and this design may miss by another amount.", "this_stack": {"electron_barrier_ev": 4.547, "hole_barrier_ev": 2.309, "r2scan_gap_at_one_k_point_ev": 1.388}, "mean_of_all_stacks": {"electron_barrier_ev": 4.229, "hole_barrier_ev": 2.625, "percent_with_a_gap": 60.0}, "partly_crystallised": false, "strongest_bragg_peak_of_the_cations": 0.204, "mean_atom_of_the_channel_faces": {"bonds_to_insulator_anions": 2.25, "bonds_to_insulator_cations": 0.125, "bonds_along_the_face": 0.0, "share_with_under_four_bonds": 0.062}, "largest_force_left_ev_angstrom": 0.027, "quench_ps": 13.8, "structure_from_learned_potential": {"lattice_angstrom": [[11.782, 0.0, 0.0], [0.0, 11.782, 0.0], [0.0, 0.0, 34.546]], "sites_fractional": [["Ga", 0.0242, 0.9627, 0.4302], ["In", 0.2125, 0.2601, 0.4367], ["Ga", 0.9759, 0.4766, 0.4158], ["In", 0.2666, 0.7568, 0.4273], ["Ga", 0.4734, 0.0585, 0.4318], ["In", 0.731, 0.2201, 0.4246], ["Ga", 0.5162, 0.5218, 0.4236], ["In", 0.7564, 0.7715, 0.4122], ["As", 0.1196, 0.3753, 0.3798], ["As", 0.3666, 0.1584, 0.3842], ["As", 0.1331, 0.8684, 0.3803], ["As", 0.3993, 0.6389, 0.3818], ["As", 0.6191, 0.3743, 0.3851], ["As", 0.8933, 0.1077, 0.3857], ["As", 0.6004, 0.9042, 0.3865], ["As", 0.8818, 0.6234, 0.3786], ["Ga", 0.9968, 0.2426, 0.3419], ["In", 0.2586, 0.0089, 0.3408], ["Ga", 0.0058, 0.7505, 0.3396], ["In", 0.2584, 0.5092, 0.3415], ["Ga", 0.5008, 0.2562, 0.3409], ["In", 0.7517, 0.0036, 0.3409], ["Ga", 0.5089, 0.7632, 0.3407], ["In", 0.7466, 0.4945, 0.3389], ["As", 0.1151, 0.125, 0.2984], ["As", 0.385, 0.375, 0.2984], ["As", 0.1151, 0.625, 0.2984], ["As", 0.385, 0.875, 0.2984], ["As", 0.6151, 0.125, 0.2984], ["As", 0.885, 0.375, 0.2984], ["As", 0.6151, 0.625, 0.2984], ["As", 0.885, 0.875, 0.2984], ["Ga", 0.0, 0.0, 0.2558], ["In", 0.25, 0.25, 0.2558], ["Ga", 0.0, 0.5, 0.2558], ["In", 0.25, 0.75, 0.2558], ["Ga", 0.5, 0.0, 0.2558], ["In", 0.75, 0.25, 0.2558], ["Ga", 0.5, 0.5, 0.2558], ["In", 0.75, 0.75, 0.2558], ["As", 0.1151, 0.375, 0.2132], ["As", 0.385, 0.125, 0.2132], ["As", 0.1151, 0.875, 0.2132], ["As", 0.385, 0.625, 0.2132], ["As", 0.6151, 0.375, 0.2132], ["As", 0.885, 0.125, 0.2132], ["As", 0.6151, 0.875, 0.2132], ["As", 0.885, 0.625, 0.2132], ["Ga", 0.0, 0.25, 0.1705], ["In", 0.25, 0.0, 0.1705], ["Ga", 0.0, 0.75, 0.1705], ["In", 0.25, 0.5, 0.1705], ["Ga", 0.5, 0.25, 0.1705], ["In", 0.75, 0.0, 0.1705], ["Ga", 0.5, 0.75, 0.1705], ["In", 0.75, 0.5, 0.1705], ["As", 0.1151, 0.125, 0.1279], ["As", 0.385, 0.375, 0.1279], ["As", 0.1151, 0.625, 0.1279], ["As", 0.385, 0.875, 0.1279], ["As", 0.6151, 0.125, 0.1279], ["As", 0.885, 0.375, 0.1279], ["As", 0.6151, 0.625, 0.1279], ["As", 0.885, 0.875, 0.1279], ["Ga", 0.9991, 0.004, 0.0876], ["In", 0.2465, 0.253, 0.0855], ["Ga", 0.9971, 0.5086, 0.0883], ["In", 0.2432, 0.7598, 0.0817], ["Ga", 0.4901, 0.0073, 0.0862], ["In", 0.7392, 0.2592, 0.087], ["Ga", 0.4908, 0.5078, 0.0857], ["In", 0.7431, 0.7572, 0.087], ["As", 0.1274, 0.403, 0.0467], ["As", 0.3703, 0.1232, 0.0399], ["As", 0.1143, 0.9054, 0.0406], ["As", 0.3775, 0.6236, 0.0379], ["As", 0.6163, 0.3928, 0.0441], ["As", 0.8817, 0.1351, 0.0484], ["As", 0.6023, 0.8809, 0.0453], ["As", 0.8833, 0.6316, 0.0481], ["Ga", 0.9919, 0.2861, 0.016], ["In", 0.2752, 0.9868, 0.9834], ["Ga", 0.9683, 0.7861, 0.011], ["In", 0.2378, 0.4992, 0.9871], ["Ga", 0.4724, 0.284, 0.0122], ["In", 0.7569, 0.996, 0.009], ["Ga", 0.5497, 0.7022, 0.0092], ["In", 0.7613, 0.5117, 0.0009], ["P", 0.0248, 0.1381, 0.946], ["P", 0.6528, 0.4525, 0.5219], ["O", 0.0374, 0.5035, 0.6351], ["O", 0.6912, 0.0304, 0.8498], ["N", 0.0035, 0.2578, 0.8251], ["N", 0.8331, 0.1993, 0.4771], ["N", 0.9085, 0.1286, 0.5449], ["N", 0.8194, 0.2419, 0.7214], ["O", 0.3735, 0.379, 0.9841], ["O", 0.5388, 0.4895, 0.7278], ["P", 0.5621, 0.0737, 0.5898], ["O", 0.5416, 0.5433, 0.8587], ["O", 0.3596, 0.2547, 0.7806], ["Al", 0.3338, 0.9976, 0.573], ["Al", 0.4335, 0.2569, 0.5738], ["P", 0.152, 0.5296, 0.4728], ["O", 0.2204, 0.9962, 0.9237], ["O", 0.3609, 0.3298, 0.5344], ["Al", 0.5081, 0.1914, 0.6729], ["O", 0.517, 0.2495, 0.9538], ["O", 0.2156, 0.6225, 0.9406], ["O", 0.1773, 0.6679, 0.6366], ["Al", 0.3266, 0.8073, 0.7282], ["Al", 0.1812, 0.4715, 0.8467], ["O", 0.0966, 0.8823, 0.653], ["P", 0.3572, 0.373, 0.6451], ["P", 0.8335, 0.5109, 0.5759], ["O", 0.0536, 0.8529, 0.79], ["P", 0.8341, 0.095, 0.507], ["Al", 0.7911, 0.0009, 0.6349], ["O", 0.8278, 0.4999, 0.6191], ["O", 0.9987, 0.2974, 0.6124], ["O", 0.1333, 0.5499, 0.6952], ["P", 0.422, 0.9756, 0.7087], ["Al", 0.9223, 0.3991, 0.6432], ["Al", 0.9118, 0.485, 0.8782], ["N", 0.9283, 0.3736, 0.7709], ["O", 0.4371, 0.3599, 0.6102], ["O", 0.6317, 0.2638, 0.6832], ["N", 0.3005, 0.9328, 0.694], ["O", 0.9862, 0.7896, 0.516], ["O", 0.7457, 0.444, 0.7389], ["Al", 0.1205, 0.8798, 0.523], ["Al", 0.1402, 0.244, 0.6164], ["P", 0.2497, 0.023, 0.4826], ["O", 0.2943, 0.462, 0.742], ["O", 0.4813, 0.9754, 0.5784], ["Al", 0.9633, 0.8142, 0.649], ["Al", 0.4841, 0.2632, 0.8048], ["O", 0.8757, 0.6141, 0.9012], ["N", 0.5599, 0.7004, 0.5109], ["N", 0.9338, 0.7705, 0.8547], ["P", 0.4892, 0.633, 0.5427], ["P", 0.9393, 0.0121, 0.5698], ["P", 0.9465, 0.2732, 0.4681], ["P", 0.6254, 0.4497, 0.758], ["O", 0.6449, 0.3311, 0.5078], ["P", 0.86, 0.3652, 0.7289], ["O", 0.8813, 0.988, 0.487], ["O", 0.037, 0.2064, 0.446], ["O", 0.5154, 0.1326, 0.8298], ["O", 0.2044, 0.5892, 0.4386], ["Al", 0.6104, 0.1811, 0.5094], ["P", 0.8035, 0.0885, 0.8357], ["O", 0.1876, 0.3467, 0.8734], ["O", 0.0608, 0.9752, 0.5593], ["O", 0.392, 0.2862, 0.6765], ["N", 0.1159, 0.8043, 0.911], ["Al", 0.6836, 0.5419, 0.837], ["Al", 0.0235, 0.1462, 0.8617], ["O", 0.1536, 0.3845, 0.9448], ["O", 0.6776, 0.0261, 0.6009], ["Al", 0.4038, 0.5232, 0.7113], ["N", 0.6221, 0.2063, 0.8887], ["O", 0.5056, 0.1336, 0.6256], ["O", 0.2525, 0.8098, 0.9725], ["P", 0.165, 0.7387, 0.9509], ["N", 0.3572, 0.5999, 0.5289], ["O", 0.7131, 0.4581, 0.5626], ["O", 0.4578, 0.3535, 0.8446], ["N", 0.8034, 0.4445, 0.8439], ["Al", 0.1606, 0.7956, 0.6078], ["O", 0.2954, 0.2395, 0.9226], ["Al", 0.732, 0.7813, 0.9554], ["O", 0.0271, 0.51, 0.4656], ["Al", 0.9851, 0.291, 0.5585], ["O", 0.058, 0.7106, 0.9751], ["O", 0.9205, 0.4337, 0.5574], ["P", 0.0465, 0.3194, 0.7868], ["P", 0.1518, 0.7682, 0.7916], ["N", 0.8922, 0.3782, 0.9866], ["Al", 0.2544, 0.3351, 0.7643], ["O", 0.0607, 0.5462, 0.866], ["O", 0.2695, 0.974, 0.5254], ["O", 0.841, 0.6345, 0.5616], ["O", 0.8748, 0.1226, 0.8711], ["O", 0.08, 0.1707, 0.9841], ["Al", 0.2497, 0.2243, 0.5336], ["O", 0.6346, 0.5418, 0.7887], ["O", 0.4988, 0.6658, 0.5833], ["O", 0.8977, 0.182, 0.9482], ["O", 0.4614, 0.8738, 0.7342], ["O", 0.7821, 0.7982, 0.9084], ["Al", 0.066, 0.7017, 0.8696], ["N", 0.2006, 0.7689, 0.5548], ["O", 0.8895, 0.3618, 0.44], ["O", 0.1327, 0.2526, 0.5625], ["Al", 0.8812, 0.8386, 0.4842], ["O", 0.8305, 0.87, 0.6508], ["O", 0.3336, 0.6592, 0.7214], ["P", 0.8537, 0.3168, 0.9478], ["O", 0.528, 0.4908, 0.5353], ["O", 0.8116, 0.2915, 0.648], ["P", 0.0823, 0.6027, 0.6581], ["Al", 0.8504, 0.3237, 0.8167], ["P", 0.253, 0.6897, 0.5234], ["N", 0.0702, 0.9881, 0.8646], ["O", 0.6196, 0.8825, 0.9504], ["N", 0.5217, 0.0055, 0.894], ["P", 0.657, 0.6572, 0.4837], ["O", 0.9881, 0.6836, 0.6724], ["N", 0.7206, 0.3024, 0.9492], ["N", 0.1296, 0.9602, 0.4738], ["O", 0.0165, 0.007, 0.9386], ["N", 0.7107, 0.5363, 0.4933], ["P", 0.1807, 0.2974, 0.9139], ["O", 0.8384, 0.8499, 0.9856], ["P", 0.8284, 0.7179, 0.8774], ["N", 0.4892, 0.0824, 0.7077], ["N", 0.5547, 0.1741, 0.5579], ["P", 0.5491, 0.9851, 0.9378], ["O", 0.4493, 0.4517, 0.4626], ["O", 0.2238, 0.4217, 0.4824], ["Al", 0.3726, 0.4525, 0.5049], ["O", 0.2352, 0.3542, 0.6324], ["O", 0.3515, 0.9787, 0.4567], ["O", 0.3246, 0.5206, 0.8476], ["N", 0.0833, 0.1979, 0.9093], ["O", 0.5737, 0.1475, 0.4599], ["O", 0.1267, 0.6567, 0.7697], ["O", 0.9088, 0.3704, 0.9122], ["O", 0.0068, 0.7718, 0.6005], ["O", 0.7311, 0.6783, 0.8514], ["O", 0.1462, 0.414, 0.7994], ["Al", 0.9754, 0.9012, 0.8304], ["O", 0.8698, 0.9971, 0.8138], ["O", 0.9233, 0.0446, 0.6119], ["P", 0.5787, 0.0961, 0.8662], ["O", 0.8583, 0.9089, 0.5609], ["O", 0.7101, 0.0707, 0.5157], ["O", 0.1532, 0.6003, 0.5112], ["O", 0.5912, 0.3362, 0.7765], ["O", 0.3759, 0.4905, 0.6635], ["O", 0.1744, 0.1253, 0.6427], ["O", 0.7721, 0.1936, 0.8126], ["O", 0.1227, 0.2623, 0.7562], ["O", 0.1711, 0.7344, 0.8343], ["O", 0.7569, 0.0958, 0.6716], ["O", 0.9209, 0.4278, 0.6967], ["O", 0.6441, 0.087, 0.9529], ["O", 0.257, 0.821, 0.7733], ["N", 0.6685, 0.6562, 0.9787], ["O", 0.2604, 0.9215, 0.6088], ["Al", 0.2026, 0.9858, 0.6525], ["Al", 0.2052, 0.5835, 0.7352], ["P", 0.115, 0.9444, 0.9054], ["O", 0.7551, 0.7514, 0.4797], ["P", 0.7568, 0.2233, 0.6803], ["P", 0.4376, 0.4684, 0.8633], ["O", 0.271, 0.7644, 0.487], ["O", 0.3235, 0.1491, 0.5715], ["O", 0.4481, 0.9923, 0.9645], ["O", 0.9175, 0.8421, 0.4355], ["Al", 0.9183, 0.7641, 0.5618], ["N", 0.2537, 0.1591, 0.4855], ["Al", 0.4023, 0.333, 0.937], ["O", 0.9971, 0.3142, 0.5057], ["O", 0.6187, 0.6474, 0.4397], ["O", 0.4201, 0.4482, 0.9073], ["P", 0.6331, 0.215, 0.9334]]}, "structure_after_r2scan": {"lattice_angstrom": [[11.782, 0.0, 0.0], [0.0, 11.782, 0.0], [0.0, 0.0, 34.546]], "sites_fractional": [["Ga", 0.0174, 0.9534, 0.4315], ["In", 0.2119, 0.254, 0.4378], ["Ga", 0.9709, 0.468, 0.4162], ["In", 0.2638, 0.7521, 0.4279], ["Ga", 0.4701, 0.0505, 0.4325], ["In", 0.7287, 0.2159, 0.426], ["Ga", 0.5133, 0.5152, 0.424], ["In", 0.7514, 0.7628, 0.4135], ["As", 0.1168, 0.3685, 0.3802], ["As", 0.366, 0.1548, 0.3846], ["As", 0.1295, 0.8636, 0.3808], ["As", 0.3971, 0.6353, 0.3822], ["As", 0.6167, 0.3689, 0.3858], ["As", 0.8894, 0.1034, 0.3861], ["As", 0.5977, 0.8977, 0.3874], ["As", 0.8805, 0.619, 0.3794], ["Ga", 0.9932, 0.2391, 0.3422], ["In", 0.2557, 0.0057, 0.3418], ["Ga", 0.0031, 0.7478, 0.3399], ["In", 0.2544, 0.5056, 0.3426], ["Ga", 0.4991, 0.2533, 0.3412], ["In", 0.7478, 0.9996, 0.3415], ["Ga", 0.5065, 0.7597, 0.341], ["In", 0.7439, 0.4914, 0.3398], ["As", 0.1151, 0.125, 0.2984], ["As", 0.385, 0.375, 0.2984], ["As", 0.1151, 0.625, 0.2984], ["As", 0.385, 0.875, 0.2984], ["As", 0.6151, 0.125, 0.2984], ["As", 0.885, 0.375, 0.2984], ["As", 0.6151, 0.625, 0.2984], ["As", 0.885, 0.875, 0.2984], ["Ga", 0.0, 0.0, 0.2558], ["In", 0.25, 0.25, 0.2558], ["Ga", 0.0, 0.5, 0.2558], ["In", 0.25, 0.75, 0.2558], ["Ga", 0.5, 0.0, 0.2558], ["In", 0.75, 0.25, 0.2558], ["Ga", 0.5, 0.5, 0.2558], ["In", 0.75, 0.75, 0.2558], ["As", 0.1151, 0.375, 0.2132], ["As", 0.385, 0.125, 0.2132], ["As", 0.1151, 0.875, 0.2132], ["As", 0.385, 0.625, 0.2132], ["As", 0.6151, 0.375, 0.2132], ["As", 0.885, 0.125, 0.2132], ["As", 0.6151, 0.875, 0.2132], ["As", 0.885, 0.625, 0.2132], ["Ga", 0.0, 0.25, 0.1705], ["In", 0.25, 0.0, 0.1705], ["Ga", 0.0, 0.75, 0.1705], ["In", 0.25, 0.5, 0.1705], ["Ga", 0.5, 0.25, 0.1705], ["In", 0.75, 0.0, 0.1705], ["Ga", 0.5, 0.75, 0.1705], ["In", 0.75, 0.5, 0.1705], ["As", 0.1151, 0.125, 0.1279], ["As", 0.385, 0.375, 0.1279], ["As", 0.1151, 0.625, 0.1279], ["As", 0.385, 0.875, 0.1279], ["As", 0.6151, 0.125, 0.1279], ["As", 0.885, 0.375, 0.1279], ["As", 0.6151, 0.625, 0.1279], ["As", 0.885, 0.875, 0.1279], ["Ga", 0.0024, 0.0008, 0.0867], ["In", 0.2519, 0.2469, 0.0847], ["Ga", 0.0003, 0.5047, 0.0876], ["In", 0.2476, 0.7543, 0.0812], ["Ga", 0.4933, 0.0038, 0.0853], ["In", 0.7428, 0.2549, 0.0864], ["Ga", 0.4935, 0.5044, 0.0848], ["In", 0.7459, 0.7535, 0.0865], ["As", 0.1283, 0.3946, 0.0457], ["As", 0.3733, 0.115, 0.038], ["As", 0.1176, 0.8983, 0.0395], ["As", 0.3783, 0.6152, 0.0364], ["As", 0.619, 0.3874, 0.0429], ["As", 0.8824, 0.1278, 0.0469], ["As", 0.6036, 0.8737, 0.0436], ["As", 0.8832, 0.6239, 0.047], ["Ga", 0.9946, 0.2755, 0.0143], ["In", 0.277, 0.9731, 0.9815], ["Ga", 0.9709, 0.7772, 0.01], ["In", 0.2372, 0.4854, 0.9855], ["Ga", 0.4752, 0.2772, 0.0108], ["In", 0.7594, 0.987, 0.0072], ["Ga", 0.5523, 0.6934, 0.0072], ["In", 0.7654, 0.5007, 0.9983], ["P", 0.027, 0.1222, 0.9449], ["P", 0.6486, 0.4403, 0.5225], ["O", 0.0342, 0.4878, 0.6337], ["O", 0.6941, 0.013, 0.8492], ["N", 0.0085, 0.2346, 0.8233], ["N", 0.8327, 0.1877, 0.4772], ["N", 0.9042, 0.115, 0.5455], ["N", 0.8178, 0.2229, 0.7202], ["O", 0.3762, 0.3702, 0.9822], ["O", 0.5428, 0.4697, 0.7266], ["P", 0.5586, 0.0557, 0.5909], ["O", 0.5445, 0.5203, 0.8554], ["O", 0.3669, 0.2338, 0.7765], ["Al", 0.3306, 0.9829, 0.5732], ["Al", 0.4308, 0.2418, 0.5731], ["P", 0.1496, 0.5219, 0.4719], ["O", 0.2223, 0.9789, 0.9218], ["O", 0.3578, 0.3149, 0.5336], ["Al", 0.5056, 0.1708, 0.6742], ["O", 0.5201, 0.2391, 0.9524], ["O", 0.2151, 0.6074, 0.9393], ["O", 0.1755, 0.6504, 0.6352], ["Al", 0.3311, 0.7874, 0.728], ["Al", 0.1841, 0.4516, 0.8446], ["O", 0.0976, 0.8654, 0.6538], ["P", 0.3557, 0.353, 0.6453], ["P", 0.8285, 0.4954, 0.5771], ["O", 0.0555, 0.8307, 0.7886], ["P", 0.8318, 0.0833, 0.5072], ["Al", 0.7866, 0.9825, 0.6353], ["O", 0.8229, 0.4841, 0.6201], ["O", 0.9961, 0.2799, 0.6131], ["O", 0.135, 0.5309, 0.6936], ["P", 0.424, 0.9586, 0.7108], ["Al", 0.92, 0.3818, 0.6431], ["Al", 0.9154, 0.466, 0.8763], ["N", 0.9326, 0.3498, 0.7693], ["O", 0.4354, 0.3398, 0.6104], ["O", 0.6276, 0.2484, 0.6831], ["N", 0.3051, 0.9147, 0.6943], ["O", 0.9834, 0.7769, 0.5165], ["O", 0.7507, 0.4266, 0.7373], ["Al", 0.1163, 0.8684, 0.524], ["Al", 0.1373, 0.2265, 0.6172], ["P", 0.2454, 0.0107, 0.4829], ["O", 0.2969, 0.442, 0.7402], ["O", 0.478, 0.9599, 0.577], ["Al", 0.9636, 0.7988, 0.6499], ["Al", 0.4888, 0.2432, 0.8022], ["O", 0.8783, 0.5931, 0.9004], ["N", 0.5546, 0.6868, 0.5113], ["N", 0.937, 0.7483, 0.8533], ["P", 0.4858, 0.6195, 0.5437], ["P", 0.9346, 0.998, 0.5704], ["P", 0.9453, 0.2635, 0.4686], ["P", 0.6304, 0.4326, 0.7568], ["O", 0.6429, 0.3183, 0.509], ["P", 0.8618, 0.3449, 0.728], ["O", 0.8797, 0.9764, 0.4872], ["O", 0.0355, 0.2011, 0.4449], ["O", 0.5204, 0.114, 0.8276], ["O", 0.1976, 0.5837, 0.4373], ["Al", 0.6074, 0.1684, 0.511], ["P", 0.8072, 0.0687, 0.8349], ["O", 0.1919, 0.3283, 0.8719], ["O", 0.0568, 0.9635, 0.5598], ["O", 0.3888, 0.2654, 0.6765], ["N", 0.1171, 0.787, 0.91], ["Al", 0.6879, 0.5227, 0.8352], ["Al", 0.0272, 0.1255, 0.8605], ["O", 0.1548, 0.3685, 0.9431], ["O", 0.6742, 0.0057, 0.6006], ["Al", 0.4077, 0.5049, 0.7105], ["N", 0.6231, 0.1918, 0.8869], ["O", 0.5025, 0.1082, 0.6277], ["O", 0.2541, 0.7952, 0.9712], ["P", 0.166, 0.7239, 0.9502], ["N", 0.3539, 0.5871, 0.5298], ["O", 0.7053, 0.4506, 0.5635], ["O", 0.4555, 0.3326, 0.8415], ["N", 0.808, 0.4252, 0.8416], ["Al", 0.1593, 0.7814, 0.6083], ["O", 0.2974, 0.2231, 0.9222], ["Al", 0.7356, 0.7708, 0.9541], ["O", 0.0248, 0.4996, 0.4657], ["Al", 0.9816, 0.2743, 0.5594], ["O", 0.0599, 0.6971, 0.9749], ["O", 0.9099, 0.4132, 0.558], ["P", 0.0511, 0.2964, 0.7851], ["P", 0.1544, 0.7469, 0.7907], ["N", 0.8951, 0.3657, 0.9842], ["Al", 0.259, 0.3131, 0.7615], ["O", 0.0642, 0.5261, 0.8643], ["O", 0.2663, 0.9615, 0.5252], ["O", 0.8416, 0.6182, 0.5624], ["O", 0.8782, 0.1039, 0.8702], ["O", 0.0821, 0.1559, 0.9829], ["Al", 0.2455, 0.2098, 0.534], ["O", 0.6411, 0.5265, 0.7866], ["O", 0.5, 0.6495, 0.5842], ["O", 0.9001, 0.1663, 0.9472], ["O", 0.4638, 0.8559, 0.7356], ["O", 0.7871, 0.7797, 0.9072], ["Al", 0.0697, 0.6813, 0.8689], ["N", 0.1979, 0.7579, 0.5546], ["O", 0.8853, 0.3526, 0.4409], ["O", 0.1293, 0.2357, 0.5632], ["Al", 0.8776, 0.8265, 0.4853], ["O", 0.8303, 0.8534, 0.6516], ["O", 0.3366, 0.6401, 0.7201], ["P", 0.8568, 0.3013, 0.946], ["O", 0.5221, 0.4763, 0.5345], ["O", 0.8067, 0.2752, 0.6473], ["P", 0.0817, 0.585, 0.6572], ["Al", 0.855, 0.3021, 0.8155], ["P", 0.2521, 0.6793, 0.5235], ["N", 0.0717, 0.9682, 0.8631], ["O", 0.622, 0.8699, 0.9485], ["N", 0.5228, 0.9907, 0.8925], ["P", 0.6533, 0.6454, 0.4845], ["O", 0.9886, 0.6661, 0.672], ["N", 0.7237, 0.2881, 0.947], ["N", 0.126, 0.9457, 0.474], ["O", 0.0184, 0.9913, 0.9375], ["N", 0.7053, 0.5229, 0.493], ["P", 0.1828, 0.2804, 0.9127], ["O", 0.8414, 0.8411, 0.984], ["P", 0.8319, 0.6974, 0.8766], ["N", 0.4914, 0.0658, 0.7109], ["N", 0.5543, 0.1595, 0.5597], ["P", 0.5505, 0.972, 0.9363], ["O", 0.4425, 0.4419, 0.4616], ["O", 0.2223, 0.4144, 0.4812], ["Al", 0.3719, 0.4403, 0.5053], ["O", 0.2335, 0.3362, 0.6324], ["O", 0.345, 0.9684, 0.4555], ["O", 0.327, 0.5017, 0.8443], ["N", 0.0858, 0.1806, 0.908], ["O", 0.5683, 0.1399, 0.4611], ["O", 0.1303, 0.6351, 0.7687], ["O", 0.9126, 0.3512, 0.91], ["O", 0.0053, 0.7598, 0.6008], ["O", 0.7335, 0.6581, 0.8511], ["O", 0.1498, 0.3911, 0.7975], ["Al", 0.9775, 0.8796, 0.8291], ["O", 0.8718, 0.9759, 0.8132], ["O", 0.9179, 0.0291, 0.6124], ["P", 0.5816, 0.0802, 0.8646], ["O", 0.855, 0.8942, 0.5608], ["O", 0.7076, 0.0581, 0.5147], ["O", 0.1518, 0.5928, 0.5101], ["O", 0.5984, 0.3193, 0.7759], ["O", 0.3764, 0.4707, 0.663], ["O", 0.1728, 0.1074, 0.643], ["O", 0.7769, 0.1727, 0.811], ["O", 0.1268, 0.2403, 0.7541], ["O", 0.1738, 0.7144, 0.8334], ["O", 0.7492, 0.0795, 0.6707], ["O", 0.925, 0.4057, 0.6959], ["O", 0.645, 0.0745, 0.9513], ["O", 0.2593, 0.8002, 0.7725], ["N", 0.6717, 0.6456, 0.9773], ["O", 0.2593, 0.9064, 0.6091], ["Al", 0.2038, 0.9688, 0.6537], ["Al", 0.2082, 0.5635, 0.7336], ["P", 0.1165, 0.9266, 0.9041], ["O", 0.7513, 0.7399, 0.481], ["P", 0.752, 0.2067, 0.6796], ["P", 0.439, 0.4478, 0.8602], ["O", 0.2773, 0.7526, 0.4874], ["O", 0.3217, 0.1343, 0.5711], ["O", 0.4501, 0.9792, 0.9633], ["O", 0.9129, 0.8313, 0.4362], ["Al", 0.9162, 0.7494, 0.5625], ["N", 0.2488, 0.1468, 0.4855], ["Al", 0.4033, 0.319, 0.9355], ["O", 0.9972, 0.3011, 0.5062], ["O", 0.6165, 0.6399, 0.4402], ["O", 0.4207, 0.4298, 0.9042], ["P", 0.6345, 0.202, 0.9316]]}, "definitions": "The barrier for holes is the channel's valence edge less the insulator's, and that for electrons is the insulator's conduction edge less the channel's. By our own rule, the glass's valence edge passes over one filled level for every 20 anions, which in oxides usually puts it 0.2 to 0.7 eV under the highest, and with nitrogen can put it further. Its conduction edge passes over up to as many empty levels that are spread over fewer than ten atoms.", "run_times": ["r²SCAN and HSE06 on the channel's crystal in our DFT code (8 atoms): 279 s on 16 vCPUs (AMD EPYC).", "melt, quench and vibrations of the glass with PET-MAD, 6 runs (118 atoms): 2,009 to 2,146 s each on 4 vCPUs (AMD EPYC).", "r²SCAN relaxation of the glass in our DFT code, 6 runs (118 atoms): 98 to 514 s each on 16 vCPUs (AMD EPYC, Intel Xeon).", "levels of the glass in our DFT code, once with HSE06 and twice with dielectric-dependent PBE0, 6 runs (118 atoms): 332 to 387 s each on 16 vCPUs (AMD EPYC, Intel Xeon).", "melt and quench of the insulator on the channel with PET-MAD, 10 runs (268 atoms): 627 to 3,423 s each on 16 vCPUs (AMD EPYC, Intel Xeon).", "r²SCAN relaxation of the stack in our DFT code, 10 runs (268 atoms): 294 to 1,040 s each on 16 vCPUs (AMD EPYC, Intel Xeon)."]}